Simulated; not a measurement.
{"material": "amorphous B₄₀Mo₃₁W₁₉Si₁₀", "nominal_atomic_percent": {"B": 40.0, "Mo": 31.0, "Si": 10.0, "W": 19.0}, "how_its_cells_were_made": "The learned potential PET-MAD-S 1.6 cooled 6 melts of about 100 atoms (starting temperature 4000 to 4500 K) at 110 to 120 K/ps, with its pressure corrected to DFT's, to 45% of their starting temperature, and then to 300 K in a few ps. VASP, in r²SCAN at one k-point, without spin, then relaxed each glass's atoms and volume at 0 K. So fast a quench leaves more disorder than a real glass has, and the composition may really crystallise or unmix.", "cell": "Number 4 of 6. One cell's values scatter about the glass's.", "atoms_in_the_cell": {"B": 40, "Mo": 31, "Si": 10, "W": 19}, "structure": {"method": "A learned potential's quench, relaxed in r²SCAN by VASP.", "cubic_cell_side_angstrom": 10.552, "positions_angstrom": {"B": [[9.78, 5.87, 3.32], [3.31, 0.62, 0.24], [4.63, 5.59, 5.86], [4.46, 5.32, 7.65], [2.29, 3.69, 5.39], [6.21, 0.63, 8.77], [0.6, 3.85, 5.67], [1.86, 5.03, 2.52], [2.79, 9.09, 6.17], [8.01, 3.51, 5.59], [3.33, 6.11, 8.72], [7.23, 2.24, 0.89], [5.31, 4.44, 0.09], [9.77, 4.69, 9.79], [8.38, 4.07, 8.84], [4.94, 2.56, 3.92], [7.98, 0.12, 8.34], [2.89, 7.48, 1.88], [4.22, 2.15, 8.27], [7.45, 5.52, 8.58], [0.8, 8.81, 10.32], [7.52, 7.02, 4.85], [6.58, 3.49, 6.48], [2.35, 7.32, 6.07], [2.18, 0.04, 3.42], [5.28, 5.87, 2.77], [3.32, 6.4, 5.09], [8.21, 3.55, 1.52], [0.82, 9.37, 3.13], [7.1, 2.11, 9.59], [7.92, 4.47, 7.18], [7.84, 7.13, 8.95], [9.67, 0.67, 0.53], [5.92, 6.02, 1.15], [6.15, 9.76, 1.42], [7.9, 0.74, 4.04], [0.84, 7.68, 8.92], [4.53, 10.46, 1.44], [6.67, 0.41, 7.12], [3.27, 0.89, 9.08]], "Mo": [[1.23, 10.45, 5.36], [4.7, 9.56, 9.83], [9.18, 5.52, 5.57], [2.02, 9.54, 8.25], [7.3, 8.06, 0.46], [8.07, 2.19, 7.53], [10.24, 4.5, 1.55], [6.47, 1.62, 5.29], [2.06, 2.16, 7.33], [7.7, 6.43, 2.69], [9.62, 2.12, 5.22], [5.12, 1.89, 10.46], [4.22, 10.12, 4.27], [6.58, 6.35, 6.86], [3.5, 4.0, 9.25], [7.69, 5.12, 0.11], [7.55, 0.14, 0.04], [9.01, 1.72, 2.36], [7.29, 9.13, 3.46], [2.21, 5.24, 6.97], [4.38, 0.23, 7.06], [3.67, 4.48, 3.8], [5.45, 6.51, 9.56], [3.45, 1.7, 2.33], [5.98, 3.8, 2.1], [9.24, 2.54, 10.22], [4.39, 3.34, 6.36], [6.16, 1.07, 2.56], [6.41, 4.74, 4.56], [1.07, 2.98, 3.57], [2.49, 8.21, 4.03]], "Si": [[8.56, 7.78, 6.72], [10.38, 0.79, 7.59], [0.8, 1.08, 1.9], [9.69, 10.43, 3.84], [3.02, 1.75, 4.86], [2.12, 3.51, 1.15], [1.14, 2.99, 9.53], [8.71, 3.97, 3.57], [6.11, 9.29, 5.79], [10.42, 6.13, 7.93]], "W": [[6.05, 3.81, 8.56], [3.65, 5.53, 1.16], [1.37, 5.51, 9.88], [9.74, 7.94, 4.17], [0.85, 7.07, 2.02], [1.03, 0.57, 10.02], [2.34, 9.59, 1.41], [9.73, 6.87, 10.49], [4.91, 8.0, 1.86], [9.45, 9.04, 8.95], [0.46, 8.01, 6.54], [5.31, 7.28, 4.41], [6.66, 8.91, 8.21], [1.18, 5.74, 4.47], [4.17, 7.62, 7.29], [2.87, 7.7, 10.12], [9.81, 9.29, 1.39], [10.27, 3.7, 7.7], [8.57, 10.19, 6.13]]}}, "density": {"method": "The volume that VASP's r²SCAN gave after the learned potential's quench.", "known_error": "Against 31 measured amorphous metals it was 3% high on average, and its root-mean-square error in a change was 9%.", "g_per_cm3": 10.2}, "resistivity": {"method": "Calculated by the Kubo–Greenwood formula, in r²SCAN without spin, by our plane-wave PAW DFT code, at 500 eV on a shifted 3×3×3 mesh. The formula's delta function is broadened to a half-width of 0.1 eV at 1/e of its height. The conductivity is averaged over the axes. The structure is VASP's relaxed one, with no thermal motion, so the temperature enters only by the Fermi function. Spin–orbit coupling, localisation beyond the cell, and a real sample's impurities, voids and surfaces are left out.", "known_error": "It narrowly missed our bar on 93 measured amorphous metals with under 40% of Mn, Fe and Co. It was about 10% low on average, and the root-mean-square error of the logarithm was 26% (32% among films), against 53% for one constant. By a split made afterwards, the 71 that are based on transition metals give 21% against 28%, with 83% of clearly different pairs in the right order, where our bar is 85%. All ten that measure over 300 µΩ cm came out at 0.4 to 0.7 of that. Only one of the 93 held nitrogen, and none was a boride or phosphide of an early transition metal.", "cautions": ["Some of these results are doubtful; see the notes after them."], "at_300_k_microohm_cm": 179.0, "at_other_broadenings_microohm_cm": {"0.05 eV": 187.0, "0.2 eV": 169.0, "0.4 eV": 158.0}, "notes_on_the_results": {"cautions": ["In this cell, the program found no broadening at which the conductivity is level at 300 K.", "Among the checked alloys that were calculated at 100 to 200 µΩ cm, one constant did as well as this method (22%), so a small difference from another such alloy may not be real."]}}, "density_of_states": {"method": "Our sums over the same levels, in r²SCAN without spin, by our plane-wave PAW DFT code, each broadened by exp(−x²/s²) with s = 0.15 eV, and counting both spins.", "known_error": "It wasn't checked against measurements. A measured Sommerfeld coefficient is larger than the bare one, by the electrons' coupling to vibrations and spins.", "at_the_fermi_level_per_ev_and_atom": 0.42}, "run_times": ["r²SCAN ground state and Kubo–Greenwood sums in our DFT code (100 atoms): 126 s on 16 vCPUs (AMD EPYC)."]}